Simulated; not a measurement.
{"material": "amorphous SiO₂/largely crystalline HfO₂ with an oxide layer of 75% Y and 25% Mo", "family": "dipole layers between amorphous silica and largely crystalline hafnia", "design": {"dopant": "Y", "codopant": "Mo", "share": 25}, "added_cations_1e14_per_cm2": {"Mo": 1.81, "Y": 5.44}, "method": "Learned potentials made this structure. NEP89 quenched the two films, and PET-MAD relaxed them, and then, with every mass set to 25 u, melted the middle of the stack at 5000 K, held it at 3200 K for 4.5 ps, cooled it to 1400 K in 9 ps and then to 100 K, and relaxed it. r²SCAN at 500 eV (PAW, Γ point, dipole correction) then relaxed it for up to 12 steps, towards 0.12 eV/Å. Atoms tagged 0 stayed where the potentials put them, and those tagged 2 moved as one body. The undoped stacks' and crystalline oxides' values were calculated beforehand in the DFT code, with the same PAW files. A threshold shift is the vacuum step of a blank, which is the same stack with a layer of HfO₂, less this stack's.", "check_against_measurements": "This method missed its check: for six elements, differences between mean shifts were 0.32 V off, where 0.25 was allowed and predicting no change gives 0.44. That supports a large change's direction, and not its size. The other quantities are unchecked. No measured shift was compared for Mo. Measured with Y alone, in other stacks: −0.14 V for 0.1 nm of its oxide, and −0.22 V for 0.7 nm (Zheng et al., IEEE Transactions on Electron Devices, 2022).", "limits": "There is no silicon channel, gate metal or fixed charge, and the layer was put at the interface by hand. The potentials have no explicit long-range electrostatics. PET-MAD's energies favour large dipoles more than r²SCAN's do, so it probably exaggerates differences between layers. The slab's free faces can set its gap. The melt's height is fixed by an assumed volume for each oxide, which the added thickness mostly repeats.", "note": "This is one small glass. Its step scatters from glass to glass by 0.6 to 1.2 V, depending on the layer, so only the mean of many is a prediction. A state's shares are as the DFT code divides it among the atoms, and another division would give other shares.", "zero_of_the_shifts": "The blank only adds HfO₂ to HfO₂, which should shift nothing, yet its vacuum step lies 0.26 ± 0.05 V from that of the stack with no layer, for an unknown cause. So the zero of these shifts is unsure by about that much, and those from the blank were mostly more negative than the measured ones.", "threshold_shift_of_all_cells_V": {"mean": -0.419, "standard_error": 0.08, "cells": 128, "mean_from_the_stack_with_no_layer": -0.154}, "r2SCAN": {"vacuum_step_hafnia_less_silica_eV": -1.771, "slab_gap_eV": 3.045, "highest_filled_state_shares": {"O": 0.95, "Si": 0.04, "Hf": 0.0, "Y": 0.01, "Mo": 0.0}, "lowest_empty_state_shares": {"O": 0.39, "Si": 0.0, "Hf": 0.04, "Y": 0.02, "Mo": 0.55}, "threshold_shift_V": 0.163, "largest_force_left_eV_per_angstrom": 0.077, "dopants": {"Mo": {"effective_coordination_number": 4.2, "oxygen_bond_angstrom": 1.797, "share_of_its_oxygens_on_Si": 0.11, "share_of_its_oxygens_on_Hf": 0.33}, "Y": {"effective_coordination_number": 5.07, "oxygen_bond_angstrom": 2.252, "share_of_its_oxygens_on_Si": 0.42, "share_of_its_oxygens_on_Hf": 0.42}}, "Si_O_Si_bridges": 42, "oxygens_on_one_Si": 11, "O_O_bonds": 0}, "structure_from_the_learned_potentials": {"cell_angstrom": [10.5, 10.5, 30.0], "elements": "O O O Si O Si O Si O O O Si Si O Si O Si O O Si O O O Si Si O O O Si Si O Si O Si O Si O Si O Si O O Si O Si O O O O Si O O O O O O O O O O Si O Si O Si O O O O O Si O Hf Hf O Hf O O O O O O Hf O Hf Hf O Hf O Hf O O O O O Hf Hf Hf O O Hf O Hf O O O O Hf Hf O O O Hf O O O Hf O O Hf O O O Hf O O O O O O Hf O Hf O O O Hf O O Hf O O Hf O Y Y Mo O O O Y Y O O O O O O O Y O O O O Y O Mo", "tags": "11101001101000111110100100000011100101010110010010110101001111001000111022211212212212111122111211121212112121212212112221222121211121221212122111111111111111111111111", "positions_angstrom": [[2.38, 5.826, 10.171], [3.436, 1.664, 11.567], [4.727, 0.122, 10.026], [3.048, 6.274, 8.699], [5.654, 5.779, 10.028], [3.704, 4.766, 6.234], [3.866, 1.414, 7.744], [3.531, 0.111, 11.1], [10.1, 9.116, 15.335], [5.513, 8.206, 5.619], [6.64, 4.833, 12.317], [8.765, 9.824, 6.552], [5.03, 0.634, 8.561], [2.208, 0.648, 5.795], [0.05, 7.639, 15.819], [6.161, 8.571, 12.805], [5.683, 7.208, 9.282], [8.041, 9.978, 11.618], [8.55, 1.564, 10.06], [8.962, 6.721, 6.743], [1.536, 5.766, 12.822], [8.94, 5.704, 8.023], [10.147, 10.12, 5.707], [2.179, 5.065, 11.591], [7.987, 1.631, 8.538], [7.657, 6.452, 5.772], [0.04, 3.918, 9.18], [5.44, 9.821, 7.67], [5.764, 9.775, 6.062], [8.961, 4.293, 8.819], [3.862, 9.732, 12.385], [7.299, 8.501, 11.63], [0.914, 1.526, 9.267], [3.611, 1.467, 6.144], [2.461, 5.691, 5.631], [5.078, 9.572, 13.477], [8.666, 0.412, 7.742], [0.016, 2.863, 12.692], [1.766, 6.825, 7.878], [1.002, 10.404, 9.337], [6.324, 6.992, 7.816], [7.921, 4.391, 10.051], [3.896, 3.071, 10.902], [6.371, 1.542, 8.611], [6.106, 6.777, 6.211], [10.028, 1.338, 12.176], [8.414, 3.063, 7.889], [5.112, 5.533, 5.808], [2.252, 10.035, 10.294], [1.471, 6.856, 6.269], [6.494, 8.272, 10.188], [10.185, 9.982, 10.174], [4.819, 0.511, 5.467], [3.52, 4.248, 11.958], [8.879, 8.308, 7.148], [5.436, 3.264, 10.497], [3.632, 4.993, 7.854], [3.628, 3.132, 5.821], [10.067, 6.364, 14.927], [1.076, 3.488, 11.42], [9.184, 0.444, 11.041], [8.319, 7.343, 11.98], [1.202, 9.896, 6.214], [1.726, 8.403, 5.734], [6.451, 4.568, 10.785], [1.096, 9.805, 7.818], [4.09, 7.516, 8.897], [7.354, 10.024, 5.735], [9.422, 3.967, 12.851], [2.804, 3.235, 9.649], [1.202, 3.0, 9.789], [10.402, 6.494, 6.001], [4.116, 9.385, 24.099], [9.373, 9.38, 24.111], [5.263, 0.632, 24.533], [3.033, 9.418, 20.321], [1.754, 4.126, 20.679], [0.337, 2.38, 22.714], [1.68, 9.319, 18.785], [5.589, 5.884, 22.714], [5.259, 4.134, 24.528], [4.205, 7.729, 20.564], [4.112, 5.881, 24.098], [8.119, 2.38, 22.528], [5.756, 0.625, 18.949], [1.454, 0.632, 22.996], [7.228, 4.157, 20.822], [0.347, 7.589, 19.16], [1.848, 2.208, 18.778], [8.228, 6.001, 20.411], [0.34, 9.382, 22.716], [8.114, 5.883, 22.527], [1.718, 0.621, 20.835], [10.009, 0.843, 17.287], [4.466, 5.834, 18.963], [1.449, 7.63, 22.992], [5.715, 4.139, 19.14], [3.155, 2.312, 20.376], [6.908, 7.647, 20.864], [2.823, 0.636, 24.471], [0.328, 0.687, 19.121], [0.016, 7.626, 24.526], [3.066, 5.909, 20.39], [5.259, 7.632, 24.529], [6.578, 0.486, 17.059], [6.932, 0.578, 20.768], [8.077, 0.632, 24.489], [5.593, 7.61, 19.103], [4.114, 2.381, 24.101], [4.263, 0.597, 20.488], [2.862, 5.878, 22.509], [9.45, 0.623, 20.656], [1.45, 4.13, 22.994], [2.868, 9.393, 22.511], [4.335, 4.012, 20.637], [5.594, 9.385, 22.719], [8.266, 2.281, 20.429], [6.94, 5.951, 18.894], [2.819, 4.133, 24.467], [9.371, 2.377, 24.111], [0.334, 5.879, 22.71], [9.82, 5.505, 19.318], [8.074, 7.632, 24.484], [6.704, 4.132, 23.01], [0.016, 4.129, 24.528], [6.935, 2.406, 18.96], [2.866, 2.38, 22.51], [1.472, 4.025, 16.852], [2.82, 7.634, 24.461], [9.887, 2.752, 19.367], [8.311, 9.369, 20.449], [9.672, 9.422, 18.943], [9.368, 5.878, 24.11], [7.018, 9.234, 18.846], [8.073, 4.131, 24.484], [8.123, 9.39, 22.528], [0.782, 4.173, 18.783], [0.02, 0.629, 24.531], [1.699, 7.646, 20.863], [6.708, 0.633, 23.013], [4.395, 9.423, 18.562], [5.593, 2.382, 22.72], [6.704, 7.633, 23.011], [9.451, 7.646, 20.652], [8.289, 5.704, 13.339], [3.013, 2.332, 16.812], [5.328, 5.834, 16.031], [3.837, 5.516, 15.15], [4.468, 9.075, 14.86], [1.691, 7.46, 15.911], [8.492, 9.705, 16.995], [0.101, 0.785, 15.202], [6.722, 6.053, 15.029], [4.81, 1.746, 15.805], [4.44, 2.352, 18.63], [2.124, 0.477, 16.157], [7.067, 2.918, 14.941], [5.876, 0.512, 13.673], [5.561, 4.384, 17.04], [1.524, 5.314, 14.947], [0.853, 2.634, 14.062], [9.909, 7.523, 17.318], [8.242, 0.522, 15.196], [1.761, 6.056, 18.835], [3.18, 9.076, 16.529], [5.178, 7.372, 16.988], [6.505, 1.349, 15.232]]}, "structure_after_r2SCAN": {"cell_angstrom": [10.5, 10.5, 30.0], "elements": "O O O Si O Si O Si O O O Si Si O Si O Si O O Si O O O Si Si O O O Si Si O Si O Si O Si O Si O Si O O Si O Si O O O O Si O O O O O O O O O O Si O Si O Si O O O O O Si O Hf Hf O Hf O O O O O O Hf O Hf Hf O Hf O Hf O O O O O Hf Hf Hf O O Hf O Hf O O O O Hf Hf O O O Hf O O O Hf O O Hf O O O Hf O O O O O O Hf O Hf O O O Hf O O Hf O O Hf O Y Y Mo O O O Y Y O O O O O O O Y O O O O Y O Mo", "tags": "11101001101000111110100100000011100101010110010010110101001111001000111022211212212212111122111211121212112121212212112221222121211121221212122111111111111111111111111", "positions_angstrom": [[2.38, 5.814, 10.147], [3.393, 1.64, 11.556], [4.713, 0.124, 10.023], [3.048, 6.274, 8.699], [5.641, 5.764, 10.009], [3.704, 4.766, 6.234], [3.866, 1.414, 7.744], [3.487, 0.096, 11.057], [9.77, 9.034, 15.092], [5.513, 8.206, 5.619], [6.516, 4.64, 12.26], [8.765, 9.824, 6.552], [5.03, 0.634, 8.561], [2.208, 0.648, 5.795], [-0.264, 7.578, 15.62], [6.078, 8.579, 12.801], [5.671, 7.198, 9.273], [8.01, 9.928, 11.633], [8.53, 1.542, 10.072], [8.962, 6.721, 6.743], [1.409, 5.762, 12.71], [8.94, 5.704, 8.023], [10.147, 10.12, 5.707], [2.153, 5.059, 11.551], [7.987, 1.631, 8.538], [7.657, 6.452, 5.772], [0.04, 3.918, 9.18], [5.44, 9.821, 7.67], [5.764, 9.775, 6.062], [8.961, 4.293, 8.819], [3.737, 9.646, 12.306], [7.223, 8.472, 11.638], [0.835, 1.507, 9.242], [3.611, 1.467, 6.144], [2.461, 5.691, 5.631], [4.942, 9.559, 13.406], [8.666, 0.412, 7.742], [-0.006, 2.829, 12.668], [1.766, 6.825, 7.878], [0.952, 10.39, 9.322], [6.324, 6.992, 7.816], [7.895, 4.368, 10.034], [3.842, 3.042, 10.871], [6.371, 1.542, 8.611], [6.106, 6.777, 6.211], [9.962, 1.286, 12.223], [8.414, 3.063, 7.889], [5.112, 5.533, 5.808], [2.217, 10.038, 10.245], [1.471, 6.856, 6.269], [6.447, 8.28, 10.184], [10.153, 9.957, 10.183], [4.819, 0.511, 5.467], [3.471, 4.22, 11.93], [8.879, 8.308, 7.148], [5.354, 3.229, 10.383], [3.632, 4.993, 7.854], [3.628, 3.132, 5.821], [9.757, 6.273, 14.782], [1.035, 3.407, 11.409], [9.135, 0.402, 11.045], [8.178, 7.261, 11.987], [1.202, 9.896, 6.214], [1.726, 8.403, 5.734], [6.39, 4.497, 10.707], [1.096, 9.805, 7.818], [4.09, 7.516, 8.897], [7.354, 10.024, 5.735], [9.417, 3.941, 12.884], [2.751, 3.203, 9.625], [1.162, 2.961, 9.778], [10.402, 6.494, 6.001], [3.723, 9.301, 23.859], [8.98, 9.296, 23.871], [4.87, 0.548, 24.293], [2.655, 9.34, 20.082], [1.359, 4.036, 20.454], [-0.057, 2.296, 22.474], [1.318, 9.219, 18.548], [5.195, 5.8, 22.474], [4.866, 4.051, 24.288], [3.814, 7.653, 20.328], [3.719, 5.797, 23.858], [7.726, 2.296, 22.288], [5.378, 0.558, 18.71], [1.061, 0.548, 22.756], [6.833, 4.079, 20.584], [-0.027, 7.516, 18.942], [1.477, 2.122, 18.531], [7.843, 5.92, 20.169], [-0.054, 9.298, 22.476], [7.721, 5.8, 22.287], [1.327, 0.536, 20.598], [9.714, 0.748, 17.045], [4.098, 5.749, 18.763], [1.055, 7.547, 22.752], [5.335, 4.056, 18.914], [2.773, 2.229, 20.127], [6.514, 7.568, 20.63], [2.429, 0.553, 24.231], [-0.053, 0.627, 18.911], [-0.377, 7.542, 24.286], [2.682, 5.827, 20.157], [4.865, 7.548, 24.289], [6.25, 0.454, 16.838], [6.537, 0.503, 20.528], [7.684, 0.548, 24.249], [5.22, 7.537, 18.882], [3.72, 2.297, 23.861], [3.877, 0.522, 20.255], [2.468, 5.794, 22.269], [9.048, 0.55, 20.438], [1.057, 4.046, 22.754], [2.474, 9.309, 22.271], [3.945, 3.919, 20.405], [5.201, 9.301, 22.479], [7.875, 2.203, 20.197], [6.569, 5.885, 18.658], [2.426, 4.049, 24.227], [8.977, 2.294, 23.87], [-0.06, 5.795, 22.47], [9.434, 5.42, 19.088], [7.68, 7.549, 24.244], [6.311, 4.049, 22.77], [-0.378, 4.045, 24.288], [6.563, 2.332, 18.724], [2.473, 2.296, 22.27], [1.114, 3.963, 16.675], [2.426, 7.55, 24.221], [9.505, 2.658, 19.142], [7.921, 9.293, 20.205], [9.307, 9.364, 18.735], [8.975, 5.794, 23.87], [6.644, 9.154, 18.599], [7.679, 4.047, 24.244], [7.729, 9.306, 22.288], [0.393, 4.084, 18.567], [-0.373, 0.545, 24.291], [1.308, 7.571, 20.635], [6.315, 0.549, 22.773], [4.03, 9.35, 18.341], [5.2, 2.298, 22.48], [6.31, 7.549, 22.771], [9.054, 7.568, 20.408], [8.081, 5.588, 13.296], [2.628, 2.252, 16.509], [4.981, 5.746, 15.808], [3.488, 5.388, 14.948], [4.319, 9.094, 14.791], [1.366, 7.398, 15.717], [8.16, 9.65, 16.752], [-0.2, 0.679, 14.949], [6.381, 6.009, 14.822], [4.534, 1.837, 15.584], [4.064, 2.273, 18.383], [1.817, 0.36, 15.912], [6.862, 2.949, 14.813], [5.652, 0.548, 13.509], [5.252, 4.323, 16.832], [1.181, 5.198, 14.784], [0.831, 2.604, 14.039], [9.559, 7.49, 17.101], [7.962, 0.521, 15.016], [1.384, 5.973, 18.617], [2.855, 8.988, 16.328], [4.775, 7.256, 16.786], [6.235, 1.4, 15.075]]}, "run_times": ["melt and quench of 2 cells with the learned potential PET-MAD, 64 runs (167 atoms): 3,238 to 5,527 s each on 4 vCPUs (AMD EPYC, Intel Xeon).", "r²SCAN relaxation, 128 runs (167 atoms): 131 to 953 s each on 16 vCPUs (AMD EPYC, Intel Xeon).", "HSE06 single point, 4 runs (167 atoms): 482 to 805 s each on 16 vCPUs (AMD EPYC, Intel Xeon)."]}